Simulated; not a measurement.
{"formula": "Al2V4O9", "space_group": "C2/c", "property": "Bader charges", "method": {"name": "r²SCAN+U (U = 1 eV on V), with Bader's analysis of the density", "program": "our DFT code", "known_error": "In our tests on over 100 crystals, our DFT code's and VASP's mean charges of an element differed by 0.01 e in the median, and by about 0.3 e at most, in perchlorates, where our DFT code's match a calculation with all the electrons."}, "notes": ["Sites are numbered by element in the order of the structure's list, and are given only where an element's atoms differ by 0.05 e or more.", "A Bader charge is not an oxidation state: in a salt it's usually smaller, and in an alloy it also counts how the atoms share the space.", "Our own script averages the atoms' charges, and gives any maximum of the density on a bond between two like atoms of a non-metal or metalloid to those atoms.", "The remaining notes are on the crystal's structure and ground state.", "In our tests on oxides, the gap in r²SCAN with a U missed measured ones by 0.5 eV on average, and was about as often too wide as too narrow.", "r²SCAN+U can choose the wrong magnetic order, or give one to a crystal that really has none.", "With a U, an order of the d orbitals can distort a crystal far more than it really does."], "caution": "The crystal's structure or ground state is in some doubt; see the notes after the results.", "values": {"mean_charges_e": {"Al": 2.59, "V": 1.94, "O": -1.44}, "charges_of_unlike_sites_e": {"O1": -1.49, "O2": -1.42, "O3": -1.47, "O4": -1.41, "O5": -1.42}, "mean_basin_volumes_Å3": {"Al": 3.2, "V": 7.9, "O": 11.8}}, "structure": {"cell": {"a": 8.612, "b": 4.951, "c": 13.522, "beta": 90.79}, "sites": [["Al", "8f", 0.001, 0.0047, 0.1504], ["V", "8f", 0.1643, 0.5, 0.0169], ["V", "8f", 0.165, 0.4909, 0.8139], ["O", "4e", 0, 0.2917, 0.25], ["O", "8f", 0.0098, 0.3272, 0.914], ["O", "8f", 0.1467, 0.1419, 0.7525], ["O", "8f", 0.1605, 0.1953, 0.4141], ["O", "8f", 0.1735, 0.1471, 0.0859]], "relaxed_in": "r²SCAN+U (U = 1 eV on V)", "starting_structure": "a calculated one from the Alexandria database"}, "ground_state": {"method": "r²SCAN+U", "program": "our DFT code", "energy_above_hull_meV_per_atom": 30, "magnetic_order": "antiferromagnetic", "kind_of_order_is_decided_in_this_method": false}, "notes_on_the_results": {"notes": ["The remaining notes are on the crystal's structure and ground state.", "The crystal's relaxation began in space group P-3c1 with 30 atoms in the primitive cell, and didn't keep that symmetry.", "The magnetic order is undecided, since the states that were compared may fill their orbitals differently.", "In rougher runs, whose k-points may differ, another magnetic order has nearly the lowest one's energy, and a gap in r²SCAN+U that is about 0.5 eV wider.", "Against the structure on which the magnetic orders were first compared, the lowest one's relaxation shifts atoms by up to 0.05 Å."]}, "run_times": {"this_property": ["Our DFT code, r²SCAN+U single point with Bader charges (60 atoms, 72 k-points, spin-polarised): 1.9 min on 16 vCPUs (AMD EPYC)."]}}